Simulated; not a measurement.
{"formula": "ScHfV2O6", "space_group": "P1", "property": "Bader charges", "method": {"name": "r²SCAN+U (U = 1 eV on V), with Bader's analysis of the density", "program": "our DFT code", "known_error": "In our tests on over 100 crystals, our DFT code's and VASP's mean charges of an element differed by 0.01 e in the median, and by about 0.3 e at most, in perchlorates, where our DFT code's match a calculation with all the electrons."}, "notes": ["Sites are numbered by element in the order of the structure's list, and are given only where an element's atoms differ by 0.05 e or more.", "A Bader charge is not an oxidation state: in a salt it's usually smaller, and in an alloy it also counts how the atoms share the space.", "Our own script averages the atoms' charges, and gives any maximum of the density on a bond between two like atoms of a non-metal or metalloid to those atoms.", "The values leave out spin–orbit coupling.", "The remaining notes are on the crystal's structure and ground state.", "In our tests on oxides, the gap in r²SCAN with a U missed measured ones by 0.5 eV on average, and was about as often too wide as too narrow.", "r²SCAN+U can choose the wrong magnetic order, or give one to a crystal that really has none.", "With a U, an order of the d orbitals can distort a crystal far more than it really does."], "caution": "The crystal's structure or ground state is in some doubt; see the notes after the results.", "values": {"mean_charges_e": {"Sc": 2.09, "Hf": 2.66, "V": 1.75, "O": -1.38}, "charges_of_unlike_sites_e": {"V1": 1.9, "V2": 1.6}, "mean_basin_volumes_Å3": {"Sc": 8.5, "Hf": 10.2, "V": 8.9, "O": 12.7}}, "structure": {"cell": {"a": 5.227, "b": 5.241, "c": 5.587, "alpha": 117.38, "beta": 90.04, "gamma": 119.63}, "sites": [["Sc", "1a", 0, 0, 0], ["Hf", "1a", 0.5024, 0.9967, 0.4991], ["V", "1a", 0.2998, 0.5909, 0.8895], ["V", "1a", 0.7986, 0.5872, 0.3863], ["O", "1a", 0.1001, 0.7773, 0.1758], ["O", "1a", 0.1998, 0.7716, 0.6842], ["O", "1a", 0.3936, 0.4885, 0.1779], ["O", "1a", 0.5789, 0.4778, 0.6863], ["O", "1a", 0.6911, 0.0812, 0.1833], ["O", "1a", 0.8993, 0.0932, 0.6825]], "relaxed_in": "r²SCAN+U (U = 1 eV on V)", "starting_structure": "a calculated one from the Alexandria database"}, "ground_state": {"method": "r²SCAN+U", "program": "our DFT code", "energy_above_hull_meV_per_atom": 36, "magnetic_order": "antiferromagnetic"}, "notes_on_the_results": {"notes": ["The remaining notes are on the crystal's structure and ground state.", "The crystal's relaxation began in space group R3 with 10 atoms in the primitive cell, and didn't keep that symmetry.", "Against the structure on which the magnetic orders were first compared, the lowest one's relaxation strains the crystal by up to 1.0%."]}, "run_times": {"this_property": ["Our DFT code, r²SCAN+U single point with Bader charges (20 atoms, 256 k-points, spin-polarised): 86 s on 16 vCPUs (AMD EPYC)."]}}